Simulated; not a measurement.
{"formula": "Ni3Cu", "space_group": "Pm-3m", "property": "barrier to an atom's migration", "of": {"atom": "Ni", "mechanism": "vacancy", "path": "the easiest"}, "method": {"name": "r²SCAN in a supercell, on paths from nudged elastic bands in the learned potential PET-OMat", "program": "The DFT code, with UPET 0.3.1 and ASE 3.30 for the paths", "known_error": "For vacancies in eight pure metals in our tests, plain r²SCAN missed measured barriers by 0.12 eV on average."}, "notes": ["The barrier is the least energy, above the lowest form of one isolated vacancy, at which the hops that were found join into an endless path. The energy to make the vacancy, its binding to other defects, and zero-point motion are left out.", "The supercell has 64 atoms and repeats every 9.9 Å, with the crystal's lattice held. The vacancy is neutral, since the crystal is a metal.", "For the vacancy and the saddle, DFT's energy is that of a structure which the potential relaxed and DFT didn't, since DFT's forces on it were already small. Only hops between Ni's own sites were tried, though in an alloy a path through another element's may be lower.", "Each energy has its own size correction, for the strain between the defect and its periodic copies, which the potential finds in a cell of 256 atoms.", "Fixed settings of the search for hops, unless a run says otherwise: BFGS relaxes the defect's forms to 0.015 eV/Å or for 150 steps, whichever comes first. A band starts with 5 to 9 images between its ends, and has springs of 1 eV/Å² and the improved tangent. FIRE moves it to 0.3 eV/Å or for 25 steps, and then, with its top image climbing and looser limits for the others, to 0.04 eV/Å or for 80 steps. A band that passes a resting place is split there. A top image that hasn't settled is then moved on its own, by BFGS. A hop is given up if its ends relax to other places, if over 0.12 eV/Å is left on its top image, or if an atom jumps over 2.2 Å between images. In a larger cell BFGS relaxes each form and saddle to 0.01 eV/Å or for 110 steps, with a saddle kept from moving along its band. Any band still running 120 minutes into the search is stopped, and so is any relaxation at 180 minutes.", "Fixed settings of DFT's correction of a hop: it takes up to 10 quasi-Newton steps, which start from the potential's force constants and move no atom over 0.2 Å. They end once the next is predicted to change the energy by under 0.02 eV, or 0.06 after the last that is allowed, and that change is added. A saddle whose first forces reach 0.15 eV/Å (rms) is also tested by a step off it, if any step is left.", "The remaining notes are on the crystal's structure and ground state.", "r²SCAN can give a metal moments that are too large, or that the real one lacks, and can choose the wrong order."], "caution": "Some of these results are doubtful; see the notes after them.", "values": {"barrier_eV": 1.17, "path_crosses_the_crystal": "in all three directions", "hops_calculated_in_DFT": [{"between": "two Ni sites", "length_Å": 2.47, "direction": "along ⟨110⟩", "saddle_above_the_lowest_form_eV": 1.17}], "neighbours_of_the_moving_atom": {"at_the_limiting_saddle": "4 Ni at 2.27 to 2.60 Å and 2 Cu at 2.31 Å", "nearest_other_atom_there": "Ni at 2.73 Å", "nearest_Ni_there_had_they_not_moved": "2.09 to 2.69 Å", "nearest_Ni_when_it_is_on_its_lattice_site": "8 at 2.47 Å"}, "size_correction_in_the_barrier_eV": 0.03, "by_the_learned_potential_alone": {"barrier_eV": 1.09, "energies_along_the_limiting_hop_without_size_correction_eV": [0.0, 0.3, 0.83, 1.06, 0.82, 0.3, 0.0], "limiting_hop_bows_by_Å": 0.0}}, "structure": {"cell": {"a": 3.497}, "sites": [["Ni", "3c", 0, 0.5, 0.5], ["Cu", "1a", 0, 0, 0]], "relaxed_in": "r²SCAN", "starting_structure": "an ordered model of a disordered alloy, made by putting other elements into a structure from the Materials Project or the Crystallography Open Database and relaxing it with the learned potential PET-OMat"}, "ground_state": {"method": "r²SCAN", "program": "dft", "energy_above_hull_meV_per_atom": 54, "magnetic_order": "ferromagnetic"}, "notes_on_the_results": {"notes": ["The potential's own values, the neighbours at the saddle and the size corrections come from structures that the learned potential PET-OMat relaxed and DFT didn't. The potential was trained on PBE.", "The supercell's net moment is 26.2 μB with the vacancy at rest, and 26.4 at the saddle, where the moving Ni has 0.8. Each was started from one pattern of spins, and other states of the spins or orbitals, which weren't searched, could shift the barrier.", "On the potential's vacancy and saddle, r²SCAN found forces of 0.05 eV/Å (rms), so small that the energy to be gained by relaxing was only estimated.", "For such a defect a potential can be much farther from DFT than for a simple ion in a salt. To the potential this lattice is squeezed, with a mean pressure of 5.2 GPa, which can shift its own values. PET-OMat takes no spins as input, and learned mostly from parallel ones.", "In the supercell the potential has 1.06 eV for the saddle that limits its own easiest path, and on the same structures, with no atom moved, a second potential, MACE-MPA-0, has 1.04 eV.", "The search follows a limited number of forms and hops, and can miss a lower path. Of 3 candidate hops, 1 was followed to a saddle.", "The remaining notes are on the crystal's structure and ground state.", "Another structure of this formula, one from Alexandria in space group R-3m, lies 28 meV per atom below the crystal."]}, "run_times": {"this_property": ["The learned potential PET-OMat, relaxations and nudged elastic bands for a vacancy's hops (63 atoms, at least 1 path, minima and saddles relaxed again with 255 atoms): 78 s on 16 vCPUs (AMD EPYC).", "The learned potential PET-OMat, finite-difference Hessian to precondition DFT's steps, 2 runs (63 atoms): 42 to 44 s each on 4 vCPUs (AMD EPYC).", "r²SCAN single point, 2 runs (63 atoms, 5×5×5 k-mesh, spin-polarised): 89 s to 6.4 min each on 16 vCPUs (AMD EPYC).", "Together these used 2.6 vCPU-hours."]}}